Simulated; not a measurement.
{"material": "amorphous HfSiO₄ on SiGe", "family": "amorphous insulators on silicon, germanium and other cubic channels", "design": {"channel": "SiGe", "host": "Si", "guest": "Hf", "share": 0.5, "nitrogen": 0}, "what": "one periodic stack of amorphous HfSiO₄ and SiGe(001), with two interfaces", "formula": "Hf21Ge44O100Si65", "method": "A stack is periodic, with two abrupt interfaces on SiGe(001), and has no native oxide, interlayer, hydrogen or fixed charge. The insulator has just enough extra anions to take the electrons of the faces' cut bonds. The channel is an unstrained, ordered cell of eight atoms, and not a random alloy. The insulator was melted and quenched between the faces by the learned potential PET-MAD, with every mass set to 25 u, under restraints that keep the channel whole, its back bonds free of anions, the anions apart and the film unpolarised. Then r²SCAN relaxed it for up to about eight steps at one k-point, with the channel's inner planes held, and lined up the two sides by the potentials at their atoms. The insulator's edges are medians over 6 cells of the glass alone, which PET-MAD quenched and r²SCAN relaxed. They are from PBE0 with 1/ε∞ of exact exchange, in one snapshot of PET-MAD's zero-point and 300 K vibrations. The channel's edges are HSE06's at r²SCAN's lattice, with the valence edge raised as spin–orbit coupling raises r²SCAN's. The code is our DFT code, but for the channel's lattice and spin–orbit shift and the glass's ε∞, which are VASP's.", "check_against_measurements": {"summary": "This method failed its check, against internal photoemission from one group on 12 channels and photoemission from seven groups on silicon. Between channels, a change in the insulator's conduction edge over the channel's valence edge was 0.68 eV off (root mean square), where 0.5 was allowed and predicting no change gives 0.70. A change of insulator was 0.69 eV off for electrons, against 0.64, and 0.87 for holes, against 0.92. Without silica, both were about twice as far off as predicting no change. Against internal photoemission, the conduction edges of insulators other than silica lay 0.5 eV too low on silicon, on average, and 0.5 eV too high on germanium. Barriers for holes were 0.7 eV too high on average, and Al₂O₃'s and HfO₂'s on silicon 0.9 to 2.3 eV too high. Nine of the alloy channels weren't compared, SiGe among them. The channel's gap, which the barrier for electrons subtracts, is unchecked, as are the density, the permittivity and the bonds.", "properties": {}}, "caveats": ["The potential feels no long-range field, and it sets where the ions near the interface end up, and so the interface's dipole. Melting eight pairs again in r²SCAN moved their mean barriers by up to 0.7 eV, and the standard errors leave that out.", "A stack has a gap if r²SCAN gives it over 0.3 eV at its one k-point. The others are averaged in, and the mean is unsound if they are the majority.", "By our own rule, a cell is partly crystallised if its cations' strongest Bragg peak is over half a perfect crystal's. Glassy ones have 0.15 to 0.4 of it, and some lie between.", "The hybrid's gaps of these glasses can miss those of real films by about 2 eV either way. Silica's is 9.9 eV against a measured 8.9 (Afanas'ev and Stesmans, 2000)."], "this_stack": {"electron_barrier_ev": 3.558, "hole_barrier_ev": 3.122, "r2scan_gap_at_one_k_point_ev": 0.363}, "mean_of_all_stacks": {"electron_barrier_ev": 2.623, "hole_barrier_ev": 4.057, "percent_with_a_gap": 90.0}, "partly_crystallised": false, "strongest_bragg_peak_of_the_cations": 0.196, "mean_atom_of_the_channel_faces": {"bonds_to_insulator_anions": 1.875, "bonds_to_insulator_cations": 0.0, "bonds_along_the_face": 0.125, "share_with_under_four_bonds": 0.062}, "largest_force_left_ev_angstrom": 0.114, "quench_ps": 13.8, "structure_from_learned_potential": {"lattice_angstrom": [[11.106, 0.0, 0.0], [0.0, 11.106, 0.0], [0.0, 0.0, 31.974]], "sites_fractional": [["Si", 0.0176, 0.9955, 0.4322], ["Ge", 0.2069, 0.225, 0.434], ["Si", 0.973, 0.4724, 0.4317], ["Ge", 0.2599, 0.7642, 0.4291], ["Si", 0.4738, 0.9663, 0.4357], ["Ge", 0.7548, 0.2596, 0.4433], ["Si", 0.5354, 0.5247, 0.4344], ["Ge", 0.7241, 0.7624, 0.4308], ["Si", 0.107, 0.3673, 0.3877], ["Ge", 0.3787, 0.1267, 0.3963], ["Si", 0.1235, 0.875, 0.3852], ["Ge", 0.3793, 0.6135, 0.392], ["Si", 0.6273, 0.373, 0.3923], ["Ge", 0.8722, 0.119, 0.3949], ["Si", 0.6046, 0.8803, 0.3849], ["Ge", 0.8777, 0.6324, 0.3933], ["Si", 0.9927, 0.2391, 0.3465], ["Ge", 0.2531, 0.0066, 0.3475], ["Si", 0.001, 0.7469, 0.3467], ["Ge", 0.2429, 0.4954, 0.3486], ["Si", 0.5021, 0.2501, 0.35], ["Ge", 0.7452, 0.0024, 0.3479], ["Si", 0.4948, 0.7421, 0.3458], ["Ge", 0.7482, 0.504, 0.3488], ["Si", 0.1223, 0.125, 0.3039], ["Ge", 0.3778, 0.375, 0.3039], ["Si", 0.1223, 0.625, 0.3039], ["Ge", 0.3778, 0.875, 0.3039], ["Si", 0.6223, 0.125, 0.3039], ["Ge", 0.8778, 0.375, 0.3039], ["Si", 0.6223, 0.625, 0.3039], ["Ge", 0.8778, 0.875, 0.3039], ["Si", 0.0027, 0.0, 0.2605], ["Ge", 0.2472, 0.25, 0.2605], ["Si", 0.0027, 0.5, 0.2605], ["Ge", 0.2472, 0.75, 0.2605], ["Si", 0.5027, 0.0, 0.2605], ["Ge", 0.7472, 0.25, 0.2605], ["Si", 0.5027, 0.5, 0.2605], ["Ge", 0.7472, 0.75, 0.2605], ["Si", 0.1223, 0.375, 0.2171], ["Ge", 0.3778, 0.125, 0.2171], ["Si", 0.1223, 0.875, 0.2171], ["Ge", 0.3778, 0.625, 0.2171], ["Si", 0.6223, 0.375, 0.2171], ["Ge", 0.8778, 0.125, 0.2171], ["Si", 0.6223, 0.875, 0.2171], ["Ge", 0.8778, 0.625, 0.2171], ["Si", 0.0027, 0.25, 0.1737], ["Ge", 0.2472, 0.0, 0.1737], ["Si", 0.0027, 0.75, 0.1737], ["Ge", 0.2472, 0.5, 0.1737], ["Si", 0.5027, 0.25, 0.1737], ["Ge", 0.7472, 0.0, 0.1737], ["Si", 0.5027, 0.75, 0.1737], ["Ge", 0.7472, 0.5, 0.1737], ["Si", 0.1223, 0.125, 0.1303], ["Ge", 0.3778, 0.375, 0.1303], ["Si", 0.1223, 0.625, 0.1303], ["Ge", 0.3778, 0.875, 0.1303], ["Si", 0.6223, 0.125, 0.1303], ["Ge", 0.8778, 0.375, 0.1303], ["Si", 0.6223, 0.625, 0.1303], ["Ge", 0.8778, 0.875, 0.1303], ["Si", 0.0027, 0.0035, 0.0846], ["Ge", 0.2573, 0.2413, 0.0864], ["Si", 0.0133, 0.4944, 0.0873], ["Ge", 0.2467, 0.7517, 0.0835], ["Si", 0.5065, 0.0015, 0.0833], ["Ge", 0.7505, 0.2462, 0.0836], ["Si", 0.4981, 0.5061, 0.0881], ["Ge", 0.7508, 0.7454, 0.0881], ["Si", 0.1382, 0.3707, 0.0447], ["Ge", 0.3887, 0.1323, 0.0353], ["Si", 0.1267, 0.8855, 0.0389], ["Ge", 0.3814, 0.6253, 0.0406], ["Si", 0.6093, 0.376, 0.0456], ["Ge", 0.8889, 0.1321, 0.037], ["Si", 0.6356, 0.8712, 0.0438], ["Ge", 0.9035, 0.6384, 0.0474], ["Si", 0.0297, 0.2561, 0.9958], ["Ge", 0.2263, 0.036, 0.9934], ["Si", 0.9948, 0.7699, 0.9978], ["Ge", 0.3018, 0.4491, 0.0017], ["Si", 0.472, 0.3065, 0.9947], ["Ge", 0.7825, 0.9716, 0.9969], ["Si", 0.5265, 0.7382, 0.0012], ["Ge", 0.694, 0.5043, 0.9941], ["O", 0.387, 0.7194, 0.6346], ["Si", 0.1406, 0.2608, 0.7541], ["O", 0.9593, 0.5415, 0.8258], ["O", 0.356, 0.3366, 0.8091], ["Hf", 0.3476, 0.6928, 0.8419], ["Si", 0.15, 0.5895, 0.5004], ["O", 0.5286, 0.5199, 0.6535], ["O", 0.859, 0.7827, 0.5499], ["O", 0.1677, 0.5772, 0.6296], ["Si", 0.5524, 0.1744, 0.6214], ["O", 0.1463, 0.1184, 0.745], ["O", 0.4967, 0.4951, 0.4816], ["O", 0.8758, 0.9541, 0.742], ["O", 0.9754, 0.3526, 0.9639], ["O", 0.5117, 0.3205, 0.7417], ["O", 0.2552, 0.4949, 0.5102], ["Si", 0.6279, 0.3846, 0.9141], ["Si", 0.7799, 0.1061, 0.5684], ["O", 0.1713, 0.1342, 0.6046], ["O", 0.7228, 0.8385, 0.479], ["O", 0.5971, 0.7462, 0.7014], ["O", 0.5683, 0.8612, 0.5445], ["O", 0.9018, 0.0393, 0.5822], ["Si", 0.8786, 0.6434, 0.8469], ["Hf", 0.6636, 0.6862, 0.7668], ["O", 0.3093, 0.0348, 0.5487], ["Hf", 0.2398, 0.9611, 0.7259], ["Si", 0.2456, 0.9855, 0.8292], ["O", 0.7454, 0.6434, 0.8251], ["O", 0.2098, 0.281, 0.4844], ["O", 0.2629, 0.4698, 0.9489], ["O", 0.5626, 0.9306, 0.6561], ["O", 0.0509, 0.8035, 0.7635], ["Si", 0.5128, 0.0296, 0.6899], ["Si", 0.7612, 0.3907, 0.5612], ["O", 0.6134, 0.6368, 0.9778], ["O", 0.5401, 0.0158, 0.9002], ["O", 0.8716, 0.2724, 0.8343], ["O", 0.7865, 0.1562, 0.7287], ["O", 0.9409, 0.7755, 0.8399], ["O", 0.2885, 0.5593, 0.8742], ["Si", 0.5552, 0.5157, 0.5285], ["Si", 0.2978, 0.151, 0.5806], ["O", 0.2979, 0.546, 0.707], ["Si", 0.625, 0.4192, 0.6416], ["O", 0.1318, 0.2928, 0.8045], ["O", 0.6412, 0.3963, 0.5318], ["O", 0.267, 0.1259, 0.8404], ["O", 0.3679, 0.8717, 0.4476], ["Hf", 0.9403, 0.5224, 0.9402], ["O", 0.5525, 0.0018, 0.4758], ["O", 0.0751, 0.6444, 0.5396], ["Hf", 0.7156, 0.0146, 0.7683], ["Si", 0.0573, 0.8209, 0.8147], ["O", 0.7842, 0.4193, 0.7675], ["O", 0.3133, 0.89, 0.8604], ["O", 0.7396, 0.4306, 0.9458], ["Si", 0.656, 0.8189, 0.6614], ["O", 0.5225, 0.6795, 0.8215], ["O", 0.8429, 0.613, 0.8954], ["O", 0.111, 0.9156, 0.5542], ["O", 0.6428, 0.6306, 0.5383], ["Si", 0.7477, 0.2029, 0.847], ["O", 0.6434, 0.7361, 0.6181], ["O", 0.0975, 0.3832, 0.5529], ["O", 0.8913, 0.8601, 0.9803], ["O", 0.6697, 0.8525, 0.7853], ["O", 0.7943, 0.8501, 0.6678], ["Hf", 0.9391, 0.3939, 0.7937], ["Hf", 0.0067, 0.8116, 0.5224], ["O", 0.2302, 0.3301, 0.881], ["O", 0.0718, 0.4945, 0.9016], ["O", 0.6629, 0.1047, 0.5992], ["O", 0.1197, 0.1521, 0.9775], ["Hf", 0.044, 0.0083, 0.6206], ["O", 0.2715, 0.7813, 0.7108], ["O", 0.3683, 0.0264, 0.6927], ["Hf", 0.1872, 0.7489, 0.6498], ["O", 0.6305, 0.633, 0.4372], ["O", 0.2331, 0.3401, 0.7268], ["O", 0.8661, 0.4885, 0.5518], ["O", 0.4649, 0.833, 0.9706], ["O", 0.4201, 0.1336, 0.6076], ["O", 0.7589, 0.0672, 0.868], ["O", 0.0294, 0.6663, 0.9645], ["Hf", 0.4116, 0.9056, 0.9165], ["O", 0.5715, 0.016, 0.7349], ["O", 0.7171, 0.4659, 0.6047], ["O", 0.8056, 0.2524, 0.5614], ["Hf", 0.3879, 0.4355, 0.7574], ["Si", 0.6837, 0.9815, 0.9012], ["Hf", 0.6846, 0.3041, 0.7359], ["Si", 0.2536, 0.2718, 0.8359], ["O", 0.1862, 0.7171, 0.4768], ["O", 0.5588, 0.3167, 0.6142], ["O", 0.6727, 0.2866, 0.8803], ["O", 0.1708, 0.7282, 0.8195], ["O", 0.5227, 0.5674, 0.7435], ["O", 0.0524, 0.5285, 0.4687], ["O", 0.0268, 0.8257, 0.6372], ["O", 0.9127, 0.6155, 0.6195], ["Si", 0.2138, 0.4646, 0.9017], ["Si", 0.218, 0.3573, 0.5274], ["O", 0.8442, 0.5556, 0.0008], ["O", 0.682, 0.171, 0.8023], ["O", 0.3284, 0.7938, 0.5534], ["O", 0.5609, 0.1566, 0.6716], ["O", 0.0778, 0.9534, 0.6966], ["O", 0.9574, 0.1207, 0.6583], ["Hf", 0.961, 0.1026, 0.7168], ["O", 0.9996, 0.2835, 0.7405], ["O", 0.0745, 0.6653, 0.6968], ["O", 0.6921, 0.8392, 0.8906], ["O", 0.3189, 0.5915, 0.7873], ["Hf", 0.1756, 0.6596, 0.7563], ["Hf", 0.4811, 0.7254, 0.5772], ["Si", 0.6437, 0.93, 0.5095], ["O", 0.5308, 0.3209, 0.9471], ["O", 0.7037, 0.3749, 0.6802], ["Hf", 0.0287, 0.4963, 0.5965], ["O", 0.1156, 0.0963, 0.4455], ["O", 0.7311, 0.0188, 0.9478], ["O", 0.2736, 0.9849, 0.9446], ["O", 0.9797, 0.9041, 0.4691], ["Hf", 0.9319, 0.8017, 0.7057], ["O", 0.8206, 0.6944, 0.7366], ["O", 0.3112, 0.2799, 0.556], ["Hf", 0.6197, 0.6771, 0.8744], ["Si", 0.2559, 0.9107, 0.5678], ["O", 0.2976, 0.9484, 0.7838], ["O", 0.2337, 0.907, 0.6183], ["Hf", 0.4504, 0.6392, 0.6877], ["O", 0.4487, 0.5539, 0.5601], ["Hf", 0.7825, 0.6542, 0.5824], ["O", 0.4544, 0.7384, 0.894], ["O", 0.7322, 0.0375, 0.5259], ["O", 0.0297, 0.3967, 0.6479], ["Hf", 0.1248, 0.48, 0.6893], ["O", 0.8694, 0.3807, 0.4451], ["O", 0.584, 0.5064, 0.8925], ["O", 0.1002, 0.9545, 0.8288], ["O", 0.0771, 0.5074, 0.7523]]}, "structure_after_r2scan": {"lattice_angstrom": [[11.106, 0.0, 0.0], [0.0, 11.106, 0.0], [0.0, 0.0, 31.974]], "sites_fractional": [["Si", 0.014, 0.0004, 0.432], ["Ge", 0.204, 0.2287, 0.435], ["Si", 0.9732, 0.4754, 0.4331], ["Ge", 0.2574, 0.769, 0.4303], ["Si", 0.4715, 0.9685, 0.4362], ["Ge", 0.7569, 0.2648, 0.4524], ["Si", 0.5361, 0.5266, 0.4356], ["Ge", 0.7225, 0.7648, 0.4327], ["Si", 0.1062, 0.3696, 0.3883], ["Ge", 0.3768, 0.1298, 0.3971], ["Si", 0.1216, 0.8771, 0.385], ["Ge", 0.3768, 0.6155, 0.3927], ["Si", 0.6304, 0.3701, 0.3935], ["Ge", 0.863, 0.128, 0.3951], ["Si", 0.6049, 0.8817, 0.3859], ["Ge", 0.8764, 0.6352, 0.3944], ["Si", 0.9921, 0.2389, 0.3476], ["Ge", 0.2534, 0.007, 0.3481], ["Si", 0.0003, 0.747, 0.3469], ["Ge", 0.2427, 0.495, 0.3487], ["Si", 0.5027, 0.252, 0.3505], ["Ge", 0.7458, 0.0022, 0.348], ["Si", 0.4957, 0.7431, 0.347], ["Ge", 0.747, 0.5032, 0.35], ["Si", 0.1223, 0.125, 0.3039], ["Ge", 0.3778, 0.375, 0.3039], ["Si", 0.1223, 0.625, 0.3039], ["Ge", 0.3778, 0.875, 0.3039], ["Si", 0.6223, 0.125, 0.3039], ["Ge", 0.8778, 0.375, 0.3039], ["Si", 0.6223, 0.625, 0.3039], ["Ge", 0.8778, 0.875, 0.3039], ["Si", 0.0027, 0.0, 0.2605], ["Ge", 0.2472, 0.25, 0.2605], ["Si", 0.0027, 0.5, 0.2605], ["Ge", 0.2472, 0.75, 0.2605], ["Si", 0.5027, 0.0, 0.2605], ["Ge", 0.7472, 0.25, 0.2605], ["Si", 0.5027, 0.5, 0.2605], ["Ge", 0.7472, 0.75, 0.2605], ["Si", 0.1223, 0.375, 0.2171], ["Ge", 0.3778, 0.125, 0.2171], ["Si", 0.1223, 0.875, 0.2171], ["Ge", 0.3778, 0.625, 0.2171], ["Si", 0.6223, 0.375, 0.2171], ["Ge", 0.8778, 0.125, 0.2171], ["Si", 0.6223, 0.875, 0.2171], ["Ge", 0.8778, 0.625, 0.2171], ["Si", 0.0027, 0.25, 0.1737], ["Ge", 0.2472, 0.0, 0.1737], ["Si", 0.0027, 0.75, 0.1737], ["Ge", 0.2472, 0.5, 0.1737], ["Si", 0.5027, 0.25, 0.1737], ["Ge", 0.7472, 0.0, 0.1737], ["Si", 0.5027, 0.75, 0.1737], ["Ge", 0.7472, 0.5, 0.1737], ["Si", 0.1223, 0.125, 0.1303], ["Ge", 0.3778, 0.375, 0.1303], ["Si", 0.1223, 0.625, 0.1303], ["Ge", 0.3778, 0.875, 0.1303], ["Si", 0.6223, 0.125, 0.1303], ["Ge", 0.8778, 0.375, 0.1303], ["Si", 0.6223, 0.625, 0.1303], ["Ge", 0.8778, 0.875, 0.1303], ["Si", 0.0021, 0.0033, 0.0851], ["Ge", 0.2572, 0.2413, 0.0871], ["Si", 0.0117, 0.494, 0.0884], ["Ge", 0.2463, 0.7522, 0.0842], ["Si", 0.5053, 0.0012, 0.0841], ["Ge", 0.7503, 0.2465, 0.0848], ["Si", 0.4962, 0.507, 0.0889], ["Ge", 0.7496, 0.7449, 0.0891], ["Si", 0.136, 0.3711, 0.0462], ["Ge", 0.3884, 0.1311, 0.0358], ["Si", 0.1269, 0.8853, 0.0398], ["Ge", 0.378, 0.6247, 0.0411], ["Si", 0.6096, 0.3759, 0.048], ["Ge", 0.8857, 0.1314, 0.0384], ["Si", 0.6328, 0.8697, 0.0456], ["Ge", 0.9015, 0.6374, 0.0497], ["Si", 0.0281, 0.254, 0.999], ["Ge", 0.2261, 0.0349, 0.9955], ["Si", 0.9916, 0.768, 0.0007], ["Ge", 0.2998, 0.446, 0.0041], ["Si", 0.4707, 0.3065, 0.9979], ["Ge", 0.7796, 0.9683, 0.0011], ["Si", 0.5242, 0.7381, 0.0035], ["Ge", 0.6915, 0.5041, 0.9967], ["O", 0.3847, 0.7282, 0.6362], ["Si", 0.1382, 0.2599, 0.7551], ["O", 0.9506, 0.5312, 0.8282], ["O", 0.3524, 0.3312, 0.8096], ["Hf", 0.3455, 0.6876, 0.8446], ["Si", 0.1503, 0.5924, 0.5015], ["O", 0.5252, 0.5281, 0.6554], ["O", 0.8653, 0.7898, 0.5498], ["O", 0.1638, 0.5882, 0.631], ["Si", 0.5479, 0.1829, 0.622], ["O", 0.1496, 0.1176, 0.7465], ["O", 0.492, 0.5021, 0.4827], ["O", 0.8721, 0.949, 0.7478], ["O", 0.9711, 0.3497, 0.9674], ["O", 0.5132, 0.3227, 0.7435], ["O", 0.2565, 0.4983, 0.5099], ["Si", 0.6251, 0.3803, 0.9171], ["Si", 0.7731, 0.1162, 0.5683], ["O", 0.1686, 0.1427, 0.602], ["O", 0.72, 0.8413, 0.4809], ["O", 0.5911, 0.7508, 0.7032], ["O", 0.5684, 0.8687, 0.5469], ["O", 0.8954, 0.0513, 0.5823], ["Si", 0.8744, 0.6353, 0.8501], ["Hf", 0.6547, 0.6851, 0.7694], ["O", 0.3115, 0.0402, 0.5483], ["Hf", 0.2438, 0.9608, 0.7286], ["Si", 0.241, 0.9808, 0.8315], ["O", 0.7425, 0.6453, 0.8278], ["O", 0.2031, 0.2831, 0.4857], ["O", 0.2605, 0.4568, 0.9512], ["O", 0.5657, 0.9369, 0.6576], ["O", 0.0341, 0.7828, 0.7699], ["Si", 0.5102, 0.0349, 0.6904], ["Si", 0.7582, 0.4009, 0.5615], ["O", 0.6115, 0.6363, 0.9804], ["O", 0.5387, 0.0126, 0.9029], ["O", 0.8684, 0.2653, 0.8364], ["O", 0.7857, 0.1515, 0.7308], ["O", 0.9438, 0.7651, 0.848], ["O", 0.2865, 0.5571, 0.8782], ["Si", 0.5518, 0.524, 0.5294], ["Si", 0.2975, 0.1572, 0.5797], ["O", 0.2945, 0.5457, 0.7089], ["Si", 0.6204, 0.4294, 0.6413], ["O", 0.1279, 0.2897, 0.8058], ["O", 0.639, 0.4055, 0.532], ["O", 0.261, 0.1218, 0.8424], ["O", 0.3659, 0.874, 0.449], ["Hf", 0.9372, 0.519, 0.9429], ["O", 0.5493, 0.0041, 0.4766], ["O", 0.0779, 0.6466, 0.5414], ["Hf", 0.7083, 0.0131, 0.7701], ["Si", 0.0533, 0.8111, 0.8195], ["O", 0.778, 0.4084, 0.7678], ["O", 0.3089, 0.8872, 0.8633], ["O", 0.735, 0.4261, 0.9495], ["Si", 0.6548, 0.8221, 0.6637], ["O", 0.5198, 0.6736, 0.8245], ["O", 0.836, 0.6036, 0.8983], ["O", 0.1124, 0.9198, 0.5523], ["O", 0.6393, 0.6391, 0.539], ["Si", 0.7471, 0.1942, 0.8514], ["O", 0.6444, 0.7421, 0.6198], ["O", 0.0988, 0.3909, 0.5542], ["O", 0.8863, 0.8567, 0.9839], ["O", 0.6574, 0.8519, 0.7867], ["O", 0.7926, 0.8504, 0.6727], ["Hf", 0.9316, 0.3854, 0.7947], ["Hf", 0.0113, 0.8125, 0.5207], ["O", 0.2269, 0.3268, 0.8819], ["O", 0.0695, 0.4917, 0.905], ["O", 0.6586, 0.1138, 0.6], ["O", 0.1201, 0.1518, 0.981], ["Hf", 0.0414, 0.0155, 0.6164], ["O", 0.2741, 0.7797, 0.7138], ["O", 0.3659, 0.0277, 0.6922], ["Hf", 0.1838, 0.7596, 0.6516], ["O", 0.6329, 0.6329, 0.4393], ["O", 0.2296, 0.3402, 0.728], ["O", 0.8641, 0.4977, 0.5522], ["O", 0.4603, 0.832, 0.9731], ["O", 0.4155, 0.1408, 0.609], ["O", 0.7647, 0.0644, 0.8757], ["O", 0.0259, 0.6639, 0.9675], ["Hf", 0.4095, 0.9031, 0.9182], ["O", 0.5645, 0.0243, 0.7362], ["O", 0.7123, 0.4767, 0.6045], ["O", 0.8006, 0.2622, 0.5625], ["Hf", 0.3842, 0.4338, 0.7584], ["Si", 0.6821, 0.9774, 0.9057], ["Hf", 0.6826, 0.3009, 0.7319], ["Si", 0.2494, 0.268, 0.8367], ["O", 0.1824, 0.7229, 0.4783], ["O", 0.5535, 0.3252, 0.6149], ["O", 0.6729, 0.2823, 0.884], ["O", 0.1713, 0.7238, 0.8227], ["O", 0.5147, 0.5713, 0.7453], ["O", 0.0522, 0.5338, 0.4698], ["O", 0.0291, 0.8408, 0.6375], ["O", 0.9104, 0.625, 0.6199], ["Si", 0.2111, 0.4591, 0.9038], ["Si", 0.2171, 0.3624, 0.5279], ["O", 0.8416, 0.5541, 0.0033], ["O", 0.6772, 0.1539, 0.8089], ["O", 0.329, 0.7983, 0.5537], ["O", 0.5582, 0.1637, 0.6725], ["O", 0.0763, 0.9355, 0.7078], ["O", 0.9701, 0.108, 0.6622], ["Hf", 0.9627, 0.0916, 0.7208], ["O", 0.9961, 0.2762, 0.7424], ["O", 0.0725, 0.6694, 0.6988], ["O", 0.69, 0.8343, 0.8958], ["O", 0.3135, 0.5842, 0.7904], ["Hf", 0.1719, 0.6565, 0.7589], ["Hf", 0.48, 0.7317, 0.5792], ["Si", 0.6408, 0.9351, 0.5106], ["O", 0.5269, 0.3174, 0.9503], ["O", 0.703, 0.3815, 0.6785], ["Hf", 0.0276, 0.5067, 0.597], ["O", 0.111, 0.101, 0.4455], ["O", 0.7205, 0.0152, 0.9534], ["O", 0.2727, 0.9842, 0.9467], ["O", 0.9761, 0.9092, 0.4688], ["Hf", 0.9258, 0.7966, 0.7118], ["O", 0.8127, 0.688, 0.7402], ["O", 0.3133, 0.2862, 0.5555], ["Hf", 0.6173, 0.6732, 0.8776], ["Si", 0.257, 0.9164, 0.5673], ["O", 0.2963, 0.9436, 0.7866], ["O", 0.2339, 0.9149, 0.6176], ["Hf", 0.4433, 0.6462, 0.6901], ["O", 0.4474, 0.5598, 0.5622], ["Hf", 0.782, 0.6645, 0.5823], ["O", 0.4521, 0.7349, 0.8968], ["O", 0.7269, 0.0456, 0.5262], ["O", 0.0269, 0.405, 0.6478], ["Hf", 0.1224, 0.4851, 0.6899], ["O", 0.8719, 0.3854, 0.4495], ["O", 0.5801, 0.5023, 0.8957], ["O", 0.096, 0.9473, 0.8309], ["O", 0.0721, 0.5055, 0.753]]}, "definitions": "The barrier for holes is the channel's valence edge less the insulator's, and that for electrons is the insulator's conduction edge less the channel's. By our own rule, the glass's valence edge passes over one filled level for every 20 anions, which in oxides usually puts it 0.2 to 0.7 eV under the highest, and with nitrogen can put it further. Its conduction edge passes over up to as many empty levels that are spread over fewer than ten atoms.", "run_times": ["r²SCAN and HSE06 on the channel's crystal in our DFT code (8 atoms): 40 s on 16 vCPUs (AMD EPYC).", "melt, quench and vibrations of the glass with PET-MAD, 6 runs (108 atoms): 848 to 2,033 s each on 4 vCPUs (AMD EPYC, Intel Xeon).", "r²SCAN relaxation of the glass in our DFT code, 6 runs (108 atoms): 125 to 521 s each on 16 vCPUs (AMD EPYC, Intel Xeon).", "levels of the glass in our DFT code, once with HSE06 and twice with dielectric-dependent PBE0, 6 runs (108 atoms): 339 to 556 s each on 16 vCPUs (AMD EPYC).", "melt and quench of the insulator on the channel with PET-MAD, 10 runs (230 atoms): 612 to 1,210 s each on 16 vCPUs (AMD EPYC, Intel Xeon).", "r²SCAN relaxation of the stack in our DFT code, 10 runs (230 atoms): 181 to 719 s each on 16 vCPUs (AMD EPYC, Intel Xeon)."]}